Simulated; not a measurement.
{"formula": "FeZr4S8", "space_group": "C2/m", "property": "plasma frequency and Fermi velocity", "method": {"name": "r²SCAN", "program": "The DFT code and BoltzTraP2 26.3.1", "known_error": "In our tests on 28 metals, its plasma frequencies missed the measured ones by 13% in the median and were mostly too high, most of all in the magnets Fe and FeSn, at 1.7 and 2.6 times the measured."}, "notes": ["BoltzTraP2 interpolated the bands from 1622 irreducible k-points. The sums over the Fermi surface are at 300 K, without spin–orbit coupling, averaged over magnetic domains. The plasma frequency is Drude's, unscreened. All electrons are taken to have one mean free path λ, which isn't calculated. Correlations that make electrons heavier are left out.", "These are the figures of the magnetic order that is given, and can change much with that order.", "The remaining notes are on the crystal's structure and ground state.", "Without a U, r²SCAN can turn an insulating sulfide or selenide with moments into a metal, as r²SCAN did GaV₄S₈ in our tests, though most such metals had no gap in HSE06 either.", "r²SCAN can give a metal moments that are too large, or that the real one lacks, and can choose the wrong order.", "r²SCAN puts the magnetic metals Cr, Fe and Co too low in energy beside many of their compounds, so this crystal's energy above the hull may be too high."], "structure": {"cell": {"a": 11.753, "b": 7.29, "c": 8.593, "beta": 132.88}, "sites": [["Fe", "2a", 0, 0, 0], ["Zr", "4h", 0, 0.2556, 0.5], ["Zr", "4i", 0.258, 0, 0.0036], ["S", "4i", 0.0374, 0, 0.3275], ["S", "4i", 0.4537, 0, 0.6634], ["S", "8j", 0.2041, 0.2437, 0.1663]], "relaxed_in": "r²SCAN", "starting_structure": "a guess, made by putting other elements into another crystal's structure, and relaxing or resizing it with learned potentials"}, "values": {"plasma_frequency_eV": 1.81, "rms_fermi_velocity_1e5_m_per_s": 2.68, "resistivity_times_mean_free_path_1e-16_ohm_m2": 44.4, "lowest_plasma_frequency_eV": 1.17, "highest_plasma_frequency_eV": 2.24, "resistivity_times_mean_free_path_along_best_axis_1e-16_ohm_m2": 29.9, "resistivity_times_mean_free_path_along_worst_axis_1e-16_ohm_m2": 86.8}, "ground_state": {"method": "r²SCAN", "program": "dft", "energy_above_hull_meV_per_atom": 27, "magnetic_order": "antiferromagnetic"}, "notes_on_the_results": {"notes": ["The plasma frequency is 2.24 eV at 2° from the normal to the ab plane, 1.86 along b and 1.17 at 2° from a, with a root mean square of 1.81. On their own k-mesh, these sums have 0.36 states per eV and atom at the Fermi level.", "The resistivity times λ is 29.9 × 10⁻¹⁶ Ω m² at 3° from the normal to the ab plane, 44.3 along b and 86.8 at 3° from a, with a harmonic mean of 44.4."]}, "run_times": {"this_property": ["r²SCAN single point with band energies, 11 runs (26 atoms, 180 k-points, spin-polarised): from 2.4 min (bands at 76 k-points) to 6.0 min (bands at 405 k-points) on 16 vCPUs (AMD EPYC), summing to 40 min.", "BoltzTraP2, band interpolation and Boltzmann transport, 4 runs (26 atoms, 16 bands): from 4 s (76 irreducible k-points) to 18 s (1,622 irreducible k-points) on 4 vCPUs (AMD EPYC), summing to 32 s.", "Together these used 11 vCPU-hours."]}}